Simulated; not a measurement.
{"molecule": "SiHCl2Br", "what": "The cross section and rate for the ionisation of bromodichlorosilane by electrons, with its polarisability, in the gas", "formula": "HBrCl2Si", "about": "Each species is calculated as one molecule in vacuum, in its lowest form found. Molecules are chosen to fill series, and some have never been made.", "series": ["The ions of SiCl2BrX, in the gas", "The ions of SiHBrX2, in the gas", "The ions of SiHCl2X, in the gas", "The ions of SiHClₙBr, in the gas"], "method": {"structure": "The lowest form found of the neutral, a singlet, from starts that the learned potential OrbMol-v2 proposed. It was relaxed in ωB97X-D3(BJ), in PySCF.", "cross_section": "The binary-encounter-Bethe (BEB) model of Kim and Rudd (Phys. Rev. A 50, 3954), a formula with no fitted constant, on the binding and kinetic energies of Hartree–Fock orbitals from PySCF 2.15.1. Those are in def2-TZVP. The level with the largest share (94%) of the orbital that ωB97X-D3(BJ)'s ion lacks is moved to ωB97M-V's vertical ionisation energy, as is any that lies above that, and the others keep Hartree–Fock's energies, which are often too deep. The rates depend strongly on those levels, so they're rougher than the peak. It's the total over all the ions that a collision gives, but leaves out excitation followed by autoionisation. Orbitals of like energies are listed together. Atoms beyond Ne have that basis uncontracted, and SBKJC core potentials, after Huo and Kim (Chem. Phys. Lett. 319, 576). Ionisation from those cores is left out.", "on_G₀W₀'s_levels": "The same sum, on ωB97X-D3(BJ)'s orbitals in that basis, with their binding energies from PySCF's G₀W₀ (density-fitted, by analytic continuation), and with no level moved. Each estimates a band of the photoelectron spectrum, without spin–orbit coupling, though beyond about 20 eV a real band often breaks up into satellites. Levels that DFT puts deeper than 40 eV only keep DFT's energies, and are marked so. A level's make-up is Löwdin's, in the free atoms' orbitals.", "dipole_and_polarisability": "ωB97M-V without its VV10 term, in PySCF, with all electrons in x2c-TZVPPall and diffuse functions. The polarisability is the electronic part alone, from the dipole in small static fields."}, "checks_against_measurements": ["On 13 measured peak cross sections of main-group molecules (etchants, CO2 and halides of Si, Ga, Ge and Sn), BEB on Hartree–Fock's levels is off by a mean of 1.54 Å² (20.6%), and it misses the limits that were set beforehand (20% in values, 50% in their differences, and 85% of those with the right sign). Its mean signed error is -9.8%, and its largest is 3.71 Å². Its differences between related molecules are 38% off, and 10 of the 11 that are clearly not zero have the right sign. On those 13, BEB on G₀W₀'s levels is off by 22.7%, and misses the limits too. On 7 more (alcohols, oxides of nitrogen and C2H2), which are too few to judge, the two are off by 12.5% and 20.6%, or 16.1% and 19.5% with a rough value for SiMe4.", "The rates, and the cross sections away from the peak, aren't checked.", "On 240 measured photoelectron bands up to 20 eV, of 50 small closed-shell molecules with no metal (matched in order), G₀W₀ is off by a mean of 0.24 eV (1.6%) and at most 1.0 eV, which passes the limit of 3% that was set beforehand. On 58 measured first bands of closed shells, many with heavy atoms, G₀W₀ is off by a mean of 0.15 eV (1.3%) and at most 0.5 eV, which passes the limit of 3% that was set beforehand. Radicals' aren't checked.", "On 16 measured polarisabilities (of hydrides, halides, three metallocenes and OsO4), ωB97M-V is off by a mean of 0.31 Å³ (3.6%), which passes the limit of 6% that was set beforehand, as do its trends. Its mean signed error is -2.2%, and its largest is 0.93 Å³. Its differences between related molecules are 11% off, and 23 of the 23 that are clearly not zero have the right sign."], "vertical_ionisation_energy_eV": {"ωB97M-V": 11.18, "PBE0-D3(BJ)": 10.92, "r²SCAN-D4": 10.73, "B2GP-PLYP-D3(BJ)": 11.21, "CCSD(T)": 11.3}, "Hartree–Fock_orbitals_[binding_eV,kinetic_eV,electrons]": [[11.9, 20.0, 2, "moved to the ionisation energy"], [12.0, 18.6, 2], [12.7, 22.4, 2], [13.0, 24.1, 2], [13.5, 22.4, 4], [15.1, 18.6, 2], [15.7, 22.0, 2], [15.8, 17.3, 2], [19.6, 14.8, 2], [28.8, 13.3, 2], [30.2, 14.9, 2], [31.1, 12.7, 2]], "BEB_cross_section_Å²": {"12 eV": 0.108, "15 eV": 1.42, "20 eV": 4.62, "30 eV": 8.89, "50 eV": 12.1, "70 eV": 12.6, "100 eV": 12.0, "200 eV": 9.19, "500 eV": 5.21, "1000 eV": 3.11}, "its_peak": {"eV": 68, "Å²": 12.6}, "BEB_rate_coefficient_for_Maxwellian_electrons_m³_per_s": {"kT = 2 eV": {"value": 1.9e-16, "with_the_methods'_highest_and_lowest_ionisation_energies": [1.9e-16, 2.1e-16]}, "kT = 3 eV": {"value": 2e-15, "with_the_methods'_highest_and_lowest_ionisation_energies": [2e-15, 2.1e-15]}, "kT = 5 eV": {"value": 1.5e-14, "with_the_methods'_highest_and_lowest_ionisation_energies": [1.5e-14, 1.6e-14]}, "kT = 10 eV": {"value": 8.7e-14, "with_the_methods'_highest_and_lowest_ionisation_energies": [8.6e-14, 8.9e-14]}}, "on_G₀W₀'s_levels": {"G₀W₀_levels_[binding_eV,kinetic_eV,electrons,make-up]": [[11.4, 19.9, 4, "80% Br 4p"], [12.3, 23.4, 4, "78% Cl 3p"], [12.8, 22.4, 4, "84% Cl 3p"], [14.4, 18.4, 2, "38% Cl 3p, 37% Br 4p"], [14.8, 21.9, 2, "76% Cl 3p"], [14.9, 17.0, 2, "42% Cl 3p, 29% Si 3p"], [18.3, 14.9, 2, "29% Cl 3p, 29% Si 3s"], [24.6, 13.7, 2, "76% Br 4s"], [25.6, 15.0, 2, "85% Cl 3s"], [26.5, 12.4, 2, "69% Cl 3s"]], "BEB_cross_section_Å²": {"12 eV": 0.14, "15 eV": 1.84, "20 eV": 5.44, "30 eV": 10.1, "50 eV": 13.5, "70 eV": 13.9, "100 eV": 13.1, "200 eV": 9.95, "500 eV": 5.61, "1000 eV": 3.34}, "its_peak": {"eV": 66, "Å²": 13.9}, "BEB_rate_coefficient_for_Maxwellian_electrons_m³_per_s": {"kT = 2 eV": 2.4e-16, "kT = 3 eV": 2.5e-15, "kT = 5 eV": 1.8e-14, "kT = 10 eV": 9.9e-14}, "agreement": "Its first level, at 11.37 eV, is 1% above ωB97M-V's vertical ionisation energy without its spin–orbit shift. Its peak is 10% above that on Hartree–Fock's levels, and its rate at kT = 3 eV is 23% above theirs."}, "in_ωB97M-V": {"dipole_moment_D": 0.75, "mean_polarisability_Å³": 10.9}, "atoms_in_ωB97X-D3(BJ)_Å": "Si 0.000 0.000 0.000; H 1.407 0.277 -0.302; Cl -0.935 -0.656 -1.675; Cl -0.901 1.698 0.646; Br -0.130 -1.532 1.556", "run_times": ["ωB97X-D3(BJ) relaxations of a neutral species, with its vibrations, and its single points in four functionals and with spin–orbit coupling, and its ions at that structure, its Hartree–Fock orbitals and its dipole in small fields, in PySCF (5 atoms): 250 s on 4 vCPUs (AMD EPYC).", "ωB97X-D3(BJ) single points of a neutral and its cation, with the neutral's Hartree–Fock orbitals and G0W0 levels, in PySCF (5 atoms): 70 s on 4 vCPUs (AMD EPYC)."]}